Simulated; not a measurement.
{"formula": "Cs2ZrO3", "space_group": "Cmcm", "property": "Seebeck coefficient against doping and temperature", "of": {"carriers": "electrons"}, "method": {"name": "Boltzmann equation at a constant relaxation time, on r²SCAN's bands with spin–orbit coupling", "program": "The DFT code and BoltzTraP2 26.3.1", "known_error": "In our only tests with gaps over 1 eV in r²SCAN, on three oxides and TiCoSb, whose gaps reach 2.2 eV, it fell short of all 14 measured coefficients, typically by a third."}, "notes": ["BoltzTraP2 interpolated the bands from 164 k-points that symmetry leaves distinct, and misses further points near the edges by about 2 meV.", "Each mass is that of one parabolic band with as many electrons and the same conductivity or Seebeck coefficient.", "The values without an axis are for grains of all orientations side by side.", "While one sign of carrier conducts, the coefficient depends on how the relaxation time changes with energy, and not on its length. The second set of values has scattering in proportion to the density of states, which in doped crystals missed measurements by more, nearly always falling short, and sometimes had the wrong sign.", "The highest power factor is sought among the dopings of 10¹⁷ to 10²¹ per cm³ that give the coefficient the carriers' own sign, and leave the Fermi level within 0.5 eV of the gap.", "Doping only moves the Fermi level in the static crystal's bands, which is crude at 10²¹ per cm³. Phonon drag and polarons are left out, and whether the crystal can be so doped or so heated isn't calculated.", "The remaining notes are on the crystal's structure and ground state.", "The gap in r²SCAN is typically 20 to 30% too narrow, by our tests."], "structure": {"cell": {"a": 11.35, "b": 7.73, "c": 5.954}, "sites": [["Cs", "8g", 0.1632, 0.1459, 0.25], ["Zr", "4c", 0, 0.5833, 0.25], ["O", "4c", 0, 0.8313, 0.25], ["O", "8e", 0.3824, 0, 0]], "relaxed_in": "r²SCAN", "starting_structure": "a calculated one from the Materials Project"}, "values": {"net_doping_per_cm3": [1e+18, 1e+19, 1e+20, 1e+21], "seebeck_coefficient_microvolt_per_K": {"300 K": [-505, -311, -142, -41], "600 K": [-610, -413, -225, -77], "900 K": [-667, -469, -275, -105]}, "seebeck_coefficient_with_scattering_by_density_of_states_microvolt_per_K": {"300 K": [-434, -242, -86, -16], "600 K": [-540, -344, -163, -43], "900 K": [-602, -405, -215, -66]}, "seebeck_coefficient_by_axis_microvolt_per_K": {"a": {"300 K": [-508, -313, -142, -28], "600 K": [-604, -407, -216, -57], "900 K": [-652, -454, -259, -82]}, "b": {"300 K": [-479, -286, -134, -68], "600 K": [-628, -432, -255, -109], "900 K": [-705, -507, -316, -133]}, "c": {"300 K": [-508, -313, -143, -45], "600 K": [-613, -416, -228, -83], "900 K": [-672, -475, -281, -114]}}, "conductivity_over_relaxation_time_1e18_per_ohm_m_s": {"300 K": [0.031, 0.3, 2.9, 23], "600 K": [0.028, 0.27, 2.7, 22], "900 K": [0.025, 0.25, 2.5, 21]}, "conductivity_over_relaxation_time_by_axis_1e18_per_ohm_m_s": {"a": {"300 K": [0.043, 0.43, 4.1, 29], "600 K": [0.038, 0.38, 3.7, 26], "900 K": [0.033, 0.33, 3.2, 24]}, "b": {"300 K": [0.0085, 0.083, 0.65, 8.8], "600 K": [0.0072, 0.072, 0.7, 9.1], "900 K": [0.0076, 0.076, 0.77, 8.9]}, "c": {"300 K": [0.041, 0.41, 3.9, 32], "600 K": [0.037, 0.37, 3.6, 32], "900 K": [0.035, 0.35, 3.4, 31]}}, "fermi_level_above_the_conduction_band_bottom_eV": {"300 K": [-0.08, -0.02, 0.06, 0.26], "600 K": [-0.23, -0.11, 0.02, 0.25], "900 K": [-0.4, -0.23, -0.04, 0.23]}, "conductivity_mass_in_electron_masses": {"300 K": [0.92, 0.92, 0.98, 1.2], "600 K": [1.0, 1.0, 1.1, 1.3], "900 K": [1.1, 1.1, 1.1, 1.3]}, "seebeck_mass_in_electron_masses": {"300 K": [1.1, 1.1, 1.2, 1.4], "600 K": [1.2, 1.2, 1.3, 1.3], "900 K": [1.3, 1.3, 1.3, 1.3]}, "highest_power_factor_over_relaxation_time_1e10_W_per_m_K2_s": {"300 K": 5.9, "600 K": 16, "900 K": 26}, "doping_at_that_power_factor_per_cm3": {"300 K": 2e+20, "600 K": 3e+20, "900 K": 5e+20}, "seebeck_coefficient_at_that_power_factor_microvolt_per_K": {"300 K": -114, "600 K": -140, "900 K": -154}, "gap_of_these_bands_eV": 4.43}, "ground_state": {"method": "r²SCAN", "program": "dft", "energy_above_hull_meV_per_atom": 0, "magnetic_order": "none"}, "notes_on_the_results": {"notes": ["The bands have a gap of 4.43 eV, against a gap of 4.44 eV without spin–orbit coupling.", "Within 0.3 eV of their bottom, the conduction bands have minima at the zone-boundary point k = (1, 0, 0) (one valley) and at Γ (one valley, 0.28 eV higher). Here k is in the reciprocal axes of the conventional cell. Valleys with a barrier of under 15 meV between them count as one."]}, "run_times": {"this_property": ["r²SCAN+SOC single point with band energies, 3 runs (12 atoms, 36 k-points): from 13 s (bands at 36 k-points) to 38 s (bands at 134 k-points) on 16 vCPUs (AMD EPYC), summing to 65 s.", "BoltzTraP2, band interpolation and Boltzmann transport (12 atoms, 15 bands, 164 irreducible k-points): 4 s on 4 vCPUs (AMD EPYC).", "BoltzTraP2, band interpolation and search for valleys (12 atoms, 15 bands, 164 irreducible k-points): 2 s on 4 vCPUs (AMD EPYC).", "Together these used 18 vCPU-minutes."]}}